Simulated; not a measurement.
{"what": "Modifying a surface, as before an etch: NH₂ replaced by Br, on AlN(10-10), with one NH₂ on each top Al and one H on each top N", "coverage": "4 exchanges in the cell, which is 4.3 per nm², or 2/3 for each (1×1) cell of the unreconstructed face", "series": "The coverage changes, through 1, 2, 4 and 6 in the cell.", "method": "Plane-wave PAW DFT in our DFT code, with a smooth cutoff centred on 570 eV, a Γ-centred 2×2 mesh, a dipole correction, and Gaussian smearing of 0.02 eV, extrapolated to zero. Slabs and gases were relaxed in r²SCAN+rVV10. RPBE, rev-vdW-DF2 and HSE06 are single points on the r²SCAN+rVV10 structures and lattice, and of those only rev-vdW-DF2 has dispersion. The cell keeps the untreated lattice, so a modified layer can be strained. Energies have no zero-point, thermal or spin–orbit terms, and none is a barrier. Each slab's energy had a search for lower electronic states, spin-polarised ones included (a lighter one in HSE06). Each gas is the lowest of a few shapes, in each functional's own lowest spin, which needn't be the measured ground state.", "starting_surface": "Al₄₈H₃₆N₆₀, over 92.6 Å². The slab was cut from the bulk crystal, with 4 bilayers and the same ending on its back. That and the lowest 2 bilayers are held. The best arrangements from annealing with the learned potential PET-MAD-S were at most 0.01 eV lower in DFT.", "search": "Basin hopping with short anneals, on the learned potentials PET-MAD-XS and PET-MAD-S (1.6), which have no spin, tried 6,610 structures, with the added atoms on the surface, in its bonds and beneath it. The lowest structures on like materials, at a lower coverage (repeated at other sites) and with other added elements were also tried here, first on a learned potential. The surface's own atoms could move, but none was added or lost beyond the exchange, which fixes only the net composition. A structure didn't count if a molecule had come off (but for a hydride that hydrogen bonds hold), if two like added atoms had bonded, if one lay among the held atoms, or if it stood over 6 Å above the starting top. DFT calculated 16 of them and relaxed 5, with PET-MAD-S choosing the optimiser's steps. The lowest in this cell needn't be the real surface's form, nor one that it can reach.", "known_errors": "This surface's values haven't been checked against measurements. On elemental metals, r²SCAN+rVV10 overbound 14 measured adatoms by a mean 12% of their bonds (0.41 eV), and RPBE erred by 5%. Against nine measured enthalpies of reactions among main-group gases, the bare electronic energies were off by a mean 2% (0.16 eV) in r²SCAN+rVV10, 8% in RPBE, 5% in rev-vdW-DF2 and 2% in HSE06. Against four of tungsten's fluorides, which also lack spin–orbit coupling, r²SCAN+rVV10 overbound by a mean 7% (0.9 eV). Removal energies haven't been checked against measurements, and aren't etch rates. They can jump by several eV between coverages, with how well the hole heals. Of about 1,600 whose remaining atoms another calculation also reached, a fifth were over 10% lower with the rest in its lowest known form. RPBE's removal energies can be far below the others'. In one test each on Si, TiN and HfO₂, relaxing the slabs in RPBE at its own volume raised them by 1, 5 and 19% (up to 0.65 eV), which closed under a fifth of that difference. A second search, twice as hard and from another seed, ended over 0.05 eV a cell above or below the first in 3 of 78 plain overlayers, and in 33 of 76 rebuilt layers. Those 33 differed by a median 3% of the mean reaction energy (0.04 eV), and four by over 10%. On the same structures and one k-point, VASP differed from our DFT code by a mean 0.7% in both 173 reaction energies (0.01 eV) and 100 removal energies (0.03 eV).", "lowest_structure_in_r²SCAN+rVV10": "The added atoms lie on the surface, and break none of its back bonds. Formed, and still on the surface: 2 NH₃ (2 bonded to an atom of the surface).", "reaction_energies_eV (negative is downhill)": [{"reaction": "NH₂(surface) + HBr(g) → Br(surface) + NH₃(g)", "mean_from_the_starting_surface": {"r²SCAN+rVV10": -0.86, "RPBE": -0.78, "rev-vdW-DF2": -0.81, "HSE06": -0.85}, "methods_on_its_sign": "they agree", "mean_from_2_to_4_in_the_cell": {"r²SCAN+rVV10": -0.78, "RPBE": -0.72, "rev-vdW-DF2": -0.74, "HSE06": -0.77}}, {"reaction": "NH₂(surface) + 1/2 Br₂(g) → Br(surface) + 1/2 N₂(g) + H₂(g)", "mean_from_the_starting_surface": {"r²SCAN+rVV10": -0.39, "RPBE": -0.45, "rev-vdW-DF2": -0.41, "HSE06": -0.28}, "methods_on_its_sign": "they agree"}], "taking_off_an_atom": {"about": "The energy to take one atom of the surface into the gas, alone or with ligands from within 5 Å. PET-MAD-S ranked up to 12 unlike atoms that have enough within that reach, mostly with only their own and the nearest others, and DFT relaxed what the easiest of those left behind. That had no further search, so each value is an upper bound on its reaction's energy in this cell. A lone atom was taken from a modified site. Bonds and moves are net changes, since a like atom can drop into the hole. Only these products were tried.", "from_this_surface": [{"leaves_as": "AlBr₃(g)", "its_unpaired_electrons_in_r²SCAN+rVV10": 0, "energy_eV": {"r²SCAN+rVV10": 10.3, "RPBE": 7.7, "rev-vdW-DF2": 9.55, "HSE06": 9.44}, "methods_on_the_sign": "they agree", "bonds_cut": {"Al–N": 4, "Al–Br": 3}, "its_ligands": "It had none of its 3 ligands, and took 3 from other atoms.", "atoms_tried": 1, "largest_move_of_the_rest_Å": 1.62}]}, "the_modified_layer": {"about": "All in r²SCAN+rVV10, as means over each group. For the surface's own atoms, two numbers are the values before and after the modification. Bonds are judged by distance. A back bond joins two of the starting surface's atoms, other than H and terminal groups, and counts as broken once it's 25% longer or another atom has gone into it. ICOHP (more negative for a stronger covalent bond, and not a bond energy) and the bond order ICOBI come from our DFT code's own, still provisional projection, and compare only between bonds of the same elements. Bader's charges are left out where their basins are in doubt. Löwdin's depend on the projection, and show only trends.", "added_atoms": [{"atoms": "4 Br, bonded to 1 Al", "height_over_those_Å": 2.3, "Bader_charge_e": -0.79, "Löwdin_charge_e": -0.28, "Br–Al": {"length_Å": 2.351, "ICOHP_eV": -6.02, "ICOBI": 0.77}}], "lowest_and_highest_added_atom_over_the_starting_top_Å": [-0.25, -0.25], "mean_distance_to_the_nearest_like_added_atom_Å": {"Br": 3.25}, "the_surface's_atoms": [{"atoms": "4 Al, bonded to 1 Br of the added atoms", "rise_Å": -0.06, "Bader_charge_e": [2.51, 2.48], "change_of_Löwdin_charge_e": -0.12, "back_bonds_an_atom": {"before": 3.0, "kept": 3.0}, "kept_back_bonds": {"to": "N", "length_Å": [1.898, 1.872], "ICOHP_eV": [-5.41, -5.54], "ICOBI": [0.58, 0.613]}}], "broken_back_bonds_in_the_cell": 0}, "levels_eV": {"about": "The edges are the highest filled and lowest empty levels on the mesh, from the vacuum over the top face. The whole slab's are often states of its untreated back, so the upper half's take only levels with a third or more of their weight above about the starting slab's middle, and can jump by 1 eV or more as a level crosses that share. They are a thin slab's, which may be surface states, and aren't the bulk's ionisation energy or electron affinity.", "edges": {"r²SCAN+rVV10": {"before": {"whole_slab": [-5.29, -1.14], "upper_half": [-5.29, -1.14]}, "after": {"whole_slab": [-6.11, -1.91], "upper_half": [-6.29, -1.54]}}, "HSE06": {"before": {"whole_slab": [-5.93, -1.02], "upper_half": [-5.93, -1.02]}, "after": {"whole_slab": [-6.75, -1.8], "upper_half": [-6.87, -1.43]}}}, "rise_of_the_vacuum_level_over_the_held_atoms'_potential": {"r²SCAN+rVV10": 0.81, "RPBE": 0.75, "rev-vdW-DF2": 0.78, "HSE06": 0.81}}, "other_structures": {"others_that_r²SCAN+rVV10_relaxed_to_within_0.01_to_0.2_eV_a_cell": 0, "some_with_other_sites_or_bonds (which needn't be the next lowest)": [{"r²SCAN+rVV10_energy_above_this_one_eV_a_cell": 1.26, "added_atoms": "4 Br bonded to 1 Al. Broken bonds of the surface's own: 2. New ones: 2."}]}, "structure": {"about": "Relaxed in r²SCAN+rVV10, in Cartesian Å, and without its 96 deepest atoms.", "cell": [[10.556, 0.0, 0.0], [-4.685, 8.773, 0.0], [0.0, 0.0, 34.0]], "added": ["Br 5.95 5.48 15.79", "Br 8.30 1.09 15.79", "Br 0.74 8.33 15.79", "Br 3.09 3.94 15.79"], "others": ["H 1.22 2.76 15.75", "H -1.12 7.15 15.75", "H -2.58 6.35 15.74", "H -0.24 1.96 15.74", "N 0.58 2.20 15.19", "N -1.76 6.58 15.19", "H 1.07 1.32 14.95", "H -1.27 5.70 14.94", "H 6.99 3.41 14.39", "H 1.89 6.33 14.39", "H 4.64 7.80 14.39", "H 4.23 1.94 14.39", "Al 2.92 4.38 13.48", "Al 0.58 8.77 13.48", "Al 8.03 1.47 13.48", "Al 5.68 5.86 13.48", "Al -2.17 7.36 13.46", "Al 0.17 2.97 13.46", "N 1.67 0.18 13.43", "N -0.68 4.56 13.43", "N 7.13 3.12 13.42", "N 2.05 6.05 13.42", "N 4.78 7.51 13.42", "N 4.39 1.66 13.42", "N 6.92 0.22 12.63", "N 4.58 4.60 12.63", "N 7.32 6.04 12.61", "N 9.66 1.66 12.61", "N -0.48 7.52 12.61", "N 1.86 3.13 12.61", "Al 0.06 0.02 12.61", "Al -2.28 4.41 12.61", "Al 0.35 5.81 12.61", "Al 2.69 1.43 12.61", "Al 3.12 7.34 12.58", "Al 5.46 2.95 12.58"]}, "beyond_DFT": {"method": "The RPA is exact exchange and the random-phase approximation's correlation on PBEsol's orbitals, in our DFT code, as single points without spin on the r²SCAN+rVV10 structures, and rSE adds renormalised single excitations. The slabs have one shifted k-point, or 2×2 where that needed a large correction, and 10 Å or more of vacuum, and the response a cutoff of 200 eV, with our DFT code's own corrections for the mesh and that cutoff. A 2×2 mesh moved three such energies by at most 2%, and six with large corrections by 1 to 22% (about 0.02 eV at most). 400 eV moved three on Si(100) by about 1%. These values haven't been checked against measurements.", "k_mesh": "1×1", "reaction": "NH₂(surface) + HBr(g) → Br(surface) + NH₃(g)", "mean_from_the_starting_surface_eV": {"RPA": -0.87, "RPA+rSE": -0.86}}, "run_times": ["r²SCAN+rVV10 relaxation of the starting surface in our DFT code, with other functionals' single points (144 atoms): 499 s on 16 vCPUs (AMD EPYC).", "r²SCAN+rVV10 relaxations of a gas in our DFT code, with other functionals' single points, 6 runs (2 to 4 atoms): 29 to 321 s each on 8 vCPUs (AMD EPYC).", "relaxations with the treatment undone, on the learned potential PET-MAD-S (1.6): 670 s on 16 vCPUs (Intel Xeon).", "HSE06 single points in our DFT code, from r²SCAN+rVV10's states (144 atoms): 369 s on 32 vCPUs (Intel Xeon).", "basin hopping on the learned potentials PET-MAD-XS and PET-MAD-S (1.6), 2 runs (136 atoms): 1,401 to 1,692 s each on 16 vCPUs (Intel Xeon).", "r²SCAN+rVV10 relaxations of a coverage's candidates in our DFT code, with other functionals' single points (136 atoms): 1,394 s on 16 vCPUs (AMD EPYC).", "relaxations with a learned potential, and not DFT, 3 runs (136 atoms): 1 s each on one shared H100.", "r²SCAN+rVV10 relaxations of the surfaces that products leave behind, in our DFT code, with other functionals' single points (132 atoms): 538 s on 16 vCPUs (AMD EPYC 9755).", "HSE06 single points in our DFT code, from r²SCAN+rVV10's states (136 atoms): 44 s on one H100.", "the RPA on PBEsol's orbitals, in our DFT code, 2 runs (136 to 144 atoms): 41 to 42 s each on one H100.", "the RPA on PBEsol's orbitals, in our DFT code, 2 runs (2 to 4 atoms): 11 to 13 s each on one H200."]}